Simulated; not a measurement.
{"subject": "Diffusion of one Cl adatom on Al(111)", "series": ["Adatoms on Al(111), in which the adatom changes", "Cl adatoms on metals' close-packed faces, in which the substrate's metal changes"], "substrate": "The cell has Al₆₄ and one adatom, in 11.28 × 11.28 Å at 60°, and is 22.4 Å high. It was cut from the fcc crystal (a = 3.990 Å in r²SCAN+rVV10), with close-packed rows along x, and its lowest 32 atoms are held. The clean slab was relaxed in each semilocal method, also from one random shake, which found nothing lower by over 0.02 eV. No other reconstruction was tried, whatever the real face does.", "method": {"r²SCAN+rVV10": "Plane-wave PAW in the DFT code, with a cutoff of 450 eV (the middle of a smooth one), 3 × 3 k-points centred on Γ, Gaussian smearing of 0.15 eV extrapolated to zero, and a dipole correction. Sites and saddles were run without spin, unless a test of each found a lower magnetic state. Each site and saddle is converged to 0.03 eV/Å on DFT's own forces, and each saddle's DFT curvature along its path is negative or nearly zero, unless a doubt says otherwise. Forces had an SCF tolerance of 1e-6 eV an atom, which is looser than the default. Each energy had the default, and the program's search for lower electronic states.", "PBEsol": "Converged in the same way at its own lattice constant (+0.6%), with a cutoff of 420 eV. Its points began at r²SCAN+rVV10's, and it had no search of its own for other sites or paths.", "RPBE": "Converged in the same way at its own lattice constant (+1.9%), with a cutoff of 420 eV. Its points began at r²SCAN+rVV10's, and it had no search of its own for other sites or paths.", "search": "The learned potential PET-MAD-S v1.6.0, corrected to this case's 12 r²SCAN+rVV10 points, proposed the structures. From 6 unlike places it found 2 sites and traced 2 paths between sites. Exchange with the surface's atoms isn't covered. Every energy here is DFT's, but which sites a saddle joins, and the stability of each point in other directions, rest on that corrected potential.", "left_out": "The energies have no zero-point or thermal part, and no spin–orbit coupling. The cell is neutral, and the surface has no defects but those named."}, "known_errors": ["Against 87 measured barriers on flat faces, mostly of metals, r²SCAN+rVV10's median error is 26% (0.08 eV), more often too high than too low, which misses our mark of 20%. Between cases that share an adatom or a substrate and differ by over 0.1 eV, it has the right order in 169 of 186 pairs, with a mean error of 47% of the mean difference. The measurements have errors too, and those of different laboratories sometimes differ severalfold. On the 67 that all three have, the median errors are 25% in r²SCAN+rVV10, 26% in PBEsol and 19% in RPBE.", "Against 26 measured adsorption energies of metal atoms, nearly all on metals, r²SCAN+rVV10's median error is 26% (0.53 eV; always guessing the measured median gives 15%), and it binds too strongly in 21. That misses our mark of 10%.", "A harder search from other starts, begun on another potential, was made for 24 random cases of this sort. It changed none of 31 barriers by over 0.03 eV, and 2 more had a value in only one of the searches. Rearranged structures are only met by chance, and it met one over 0.1 eV below the usual search's lowest in 1 of those cases. In one its lowest site was 1.6 eV (20%) higher.", "In 15 random cases on flat metals, two more layers with a finer k-mesh and more vacuum changed barriers by a mean of 0.01 eV (2% of their mean size) and at most 0.03 eV, and adsorption energies by a mean of 0.04 eV (1% or less of their mean size) and at most 0.14 eV. In 1 case the larger cell gave no barrier. In one more the two cells' lowest sites were unlike structures, 2.8 eV apart.", "In 11 random cases on flat metals, a wider cell changed barriers by a mean of 0.01 eV (3% of their mean size) and at most 0.07 eV, and adsorption energies by a mean of 0.04 eV (1% of their mean size) and at most 0.11 eV. In one more the two cells' lowest sites were unlike structures, 1.1 eV apart."], "meanings": "An adsorption energy is from the clean slab and the free atom, and is negative where the atom binds. A barrier for hopping is the highest saddle on the lowest route that was found from the adatom's lowest site to a copy of it, less that site's energy. A structure counts as rearranged, and not as a site, if an atom of the slab has left its place, or if the adatom lies over 2 Å below where it would touch the slab from above (by covalent radii).", "energies_eV": {"barrier for hopping, in the easiest direction": {"r²SCAN+rVV10": 0.17, "PBEsol": 0.1, "RPBE": 0.212}, "adsorption energy": {"r²SCAN+rVV10": -3.632, "PBEsol": -3.726, "RPBE": -3.319}}, "agreement_between_methods": ["The barrier for hopping spans 0.112 eV among these 3 methods, or 70% of their mean size.", "The adsorption energy spans 0.407 eV among these 3 methods, or 11% of their mean size.", "They agree on the sign of each energy that more than one of them gives."], "rates_per_second": {"about": "At 25, 100, 250 and 400 °C, for crossing one copy of that saddle from the site that its barrier counts from, by transition-state theory with no tunnelling or recrossing. Every method takes r²SCAN+rVV10's prefactors, which treat the adatom alone, on a held slab, as a quantum harmonic oscillator. The prefactors haven't been checked against measurements, and an error of 0.1 eV in a barrier changes a rate 49-fold at 25 °C and 5.6-fold at 400 °C.", "hopping, in the easiest direction": {"prefactor": "1.8e12, 1.7e12, 1.7e12, 1.7e12 (from vibrations of 1.6, 1.6 and 8.6 THz at the site, and 2.1 and 6.1 THz across the saddle)", "note": "The barrier is under 3 kT from 250 °C in PBEsol, and from 400 °C in r²SCAN+rVV10. The motion is then no longer by separate hops, and the rate is only a scale.", "r²SCAN+rVV10": "2.3e9, 8.8e9, 3.9e10, 9.1e10", "PBEsol": "3.6e10, 7.7e10, 1.9e11, 3.0e11", "RPBE": "4.6e8, 2.4e9, 1.6e10, 4.4e10", "fastest_over_slowest": "78, 33, 12, 6.9"}}, "routes_in_r²SCAN+rVV10": {"barrier for hopping, in the easiest direction": "Routes of this height span the whole plane. On the corrected potential one of them has 2 moves, of 1.5 and 1.4 Å, and advances by (2.8, 0.0) Å."}, "sites_and_saddles_in_r²SCAN+rVV10": {"lowest site": {"place": "the site atop an atom", "nearest_neighbours_A": "1 Al at 2.19", "height_over_the_clean_slab's_outermost_atom_A": 2.53, "most_displaced_atom_of_the_slab": "Al, by 0.34 Å", "adatom's_Hirshfeld_moment_muB": 0.0, "change_in_the_work_function_eV": 0.47, "atoms_around_the_adatom_A": "Cl 0.00 0.00 0.00; Al 0.03 -0.03 -2.19; Al -1.40 2.42 -2.57; Al -2.81 -0.03 -2.57; Al 1.45 2.42 -2.57; Al -1.39 -2.49 -2.57; Al 2.86 -0.03 -2.57; Al 1.44 -2.49 -2.57"}, "saddle of the hop": {"energy_over_the_lowest_site_eV": 0.17, "place": "a bridge", "nearest_neighbours_A": "1 Al at 2.45, 1 Al at 2.50", "height_over_the_clean_slab's_outermost_atom_A": 2.14, "most_displaced_atom_of_the_slab": "Al, by 0.14 Å", "adatom's_Hirshfeld_moment_muB": 0.0, "change_in_the_work_function_eV": 0.17, "adatom's_rough_share_of_the_motion_along_the_path": 0.91, "atoms_around_the_adatom_A": "Cl 0.00 0.00 0.00; Al 0.77 -1.15 -2.02; Al -0.65 1.30 -2.04; Al -2.13 -1.19 -2.25; Al 2.23 1.33 -2.21; Al -0.65 -3.58 -2.15; Al -3.46 1.29 -2.15"}}, "clean_surface": {"work_function_eV": {"r²SCAN+rVV10": 4.14, "PBEsol": 4.09, "RPBE": 3.94}}, "free_atom": {"moment_muB": {"r²SCAN+rVV10": 1.0, "PBEsol": 1.0, "RPBE": 1.0}}, "run_times": ["r²SCAN+rVV10 relaxation of a bulk metal in the DFT code (1 atoms): 7 s on 8 vCPUs (AMD EPYC).", "r²SCAN+rVV10 relaxation of a clean slab (64 atoms): 74 s on 16 vCPUs (AMD EPYC).", "search for sites and paths on the learned potential PET-MAD-S v1.6.0 (65 atoms): 66 s on 8 vCPUs (Intel Xeon).", "r²SCAN+rVV10 single points that steer the search in the DFT code, 3 runs (65 atoms): 18 to 44 s each on 16 vCPUs (AMD EPYC, Intel Xeon).", "search for sites and paths on the learned potential PET-MAD-S v1.6.0, corrected to the DFT points so far, 4 runs (65 atoms): 80 to 241 s each on 8 vCPUs (AMD EPYC).", "r²SCAN+rVV10 points that settle a minimum, and its search for lower states, in the DFT code, 2 runs (65 atoms): 103 to 190 s each on 16 vCPUs (AMD EPYC, Intel Xeon).", "r²SCAN+rVV10 points that settle a saddle, and its search for lower states, in the DFT code (65 atoms): 219 s on 16 vCPUs (AMD EPYC 9755).", "r²SCAN+rVV10 single point of a clean slab, with the search for lower states, in the DFT code (64 atoms): 85 s on 16 vCPUs (AMD EPYC).", "r²SCAN+rVV10 states of a free atom in the DFT code (1 atoms): 175 s on 8 vCPUs (AMD EPYC).", "r²SCAN+rVV10 single points for the adatom's vibrations in the DFT code, 2 runs (65 atoms): 121 to 145 s each on 16 vCPUs (AMD EPYC 9755).", "PBEsol relaxation of a bulk metal in the DFT code (1 atoms): 5 s on 8 vCPUs (AMD EPYC).", "PBEsol relaxation of a clean slab, 2 runs (64 atoms): 7 to 40 s each on 16 vCPUs (AMD EPYC).", "PBEsol single point of a clean slab, with the search for lower states, in the DFT code (64 atoms): 60 s on 16 vCPUs (AMD EPYC).", "PBEsol states of a free atom in the DFT code (1 atoms): 29 s on 8 vCPUs (AMD EPYC).", "PBEsol points that settle a minimum, and its search for lower states, in the DFT code, 2 runs (65 atoms): 112 to 291 s each on 16 vCPUs (AMD EPYC 9755, Intel Xeon).", "PBEsol points that settle a saddle, and its search for lower states, in the DFT code (65 atoms): 122 s on 16 vCPUs (Intel Xeon).", "RPBE relaxation of a bulk metal in the DFT code (1 atoms): 6 s on 8 vCPUs (AMD EPYC).", "RPBE relaxation of a clean slab, 2 runs (64 atoms): 7 to 44 s each on 16 vCPUs (AMD EPYC).", "RPBE single point of a clean slab, with the search for lower states, in the DFT code (64 atoms): 57 s on 16 vCPUs (AMD EPYC).", "RPBE states of a free atom in the DFT code (1 atoms): 31 s on 8 vCPUs (AMD EPYC).", "RPBE points that settle a minimum, and its search for lower states, in the DFT code, 2 runs (65 atoms): 78 to 149 s each on 16 vCPUs (Intel Xeon, Intel Xeon 6975P-C).", "RPBE points that settle a saddle, and its search for lower states, in the DFT code (65 atoms): 117 s on 16 vCPUs (Intel Xeon 6975P-C)."]}